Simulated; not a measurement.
{"formula": "MgMo2O2(PO4)2", "space_group": "P-1", "property": "phonon spectrum", "method": {"name": "harmonic phonons by finite displacements in r²SCAN+U", "program": "The DFT code for the forces and phonopy 4.13 for the interpolation, with our own scripts for the force constants and sums", "known_error": "In our tests of r²SCAN on magnetic insulators, mostly with a U, the highest optical frequency at Γ, without any longitudinal shift, was typically 1% from the measured one and at worst 35% (17 crystals), and the entropy, which lacks the spins' part, up to 22% too low (4)."}, "notes": ["The force constants are from frozen waves at 8 distinct wavevectors, on a superlattice that is at least 10 Å across.", "The LO–TO splitting is from Born charges and ε∞ found by perturbation theory with PBEsol+U, on the crystal as relaxed in PBEsol+U, with a U of 4.38 eV on Mo, so the longitudinal modes and the highest frequency are less sure than the rest.", "The optical frequencies at Γ are without the shift of the longitudinal modes.", "The sums over the modes are given whether or not the crystal survives to each temperature, and leave out anharmonicity, thermal expansion and the spins' part.", "An instability between the calculated wavevectors could be missed, as could a weak one to a uniform strain.", "The Debye temperature is that of a Debye spectrum with the same mean frequency, and can lie far from the usual one, which rests on the sound waves.", "The dispersion's lines are in the reciprocal axes of the conventional cell, and run from Γ up to the wave that doubles the primitive cell. A point with * is interpolated, which is least sure for the lowest branches, and can make a real mode imaginary. At ζ = 0 the longitudinal modes have their shift for that direction.", "Wavevectors q are in the reciprocal axes of the conventional cell.", "The remaining notes are on the crystal's structure and ground state.", "The gap in r²SCAN+U may be too narrow, but a U on Mo or W can also open a gap in a crystal that is really a metal.", "r²SCAN+U can choose the wrong magnetic order, or give one to a crystal that really has none."], "caution": "The crystal's structure or ground state is in some doubt; see the notes after the results.", "structure": {"cell": {"a": 5.152, "b": 5.559, "c": 7.349, "alpha": 113.13, "beta": 110.57, "gamma": 88.77}, "sites": [["Mg", "1a", 0, 0, 0], ["Mo", "1b", 0, 0, 0.5], ["Mo", "1c", 0, 0.5, 0], ["P", "2i", 0.3665, 0.6088, 0.736], ["O", "2i", 0.052, 0.8734, 0.2431], ["O", "2i", 0.2372, 0.7087, 0.9104], ["O", "2i", 0.3089, 0.3078, 0.6261], ["O", "2i", 0.2585, 0.7485, 0.5882], ["O", "2i", 0.3128, 0.3165, 0.1563]], "relaxed_in": "r²SCAN+U (U = 2.7 eV on Mo)", "starting_structure": "a calculated one from the Materials Project"}, "values": {"has_imaginary_modes": false, "highest_frequency_cm-1": 1213, "optical_frequencies_at_gamma_cm-1": [112, 117, 135, 159, 165, 171, 187, 222, 237, 258, 263, 291, 309, 315, 316, 326, 340, 354, 368, 378, 380, 394, 426, 452, 486, 500, 545, 549, 585, 595, 607, 633, 640, 743, 966, 989, 1005, 1022, 1033, 1058, 1060, 1100], "highest_longitudinal_frequency_at_gamma_cm-1": 1193, "frequencies_at_zone_boundary_cm-1": {"q = (1/2, 0, 0)": [61, 65, 111, 114, 119, 159, 160, 163, 197, 231, 239, 239, 262, 264, 290, 292, 303, 307, 328, 344, 350, 362, 382, 388, 405, 408, 469, 497, 515, 543, 554, 571, 598, 619, 632, 640, 748, 971, 995, 1009, 1031, 1057, 1060, 1077, 1156], "q = (1/2, 0, 1/2)": [80, 83, 112, 117, 153, 159, 163, 175, 209, 224, 234, 249, 255, 269, 283, 306, 314, 323, 326, 346, 346, 354, 363, 389, 404, 405, 454, 500, 509, 524, 570, 597, 608, 628, 632, 702, 740, 970, 992, 1018, 1030, 1053, 1060, 1095, 1108], "q = (0, 1/2, 1/2)": [82, 102, 118, 120, 147, 150, 172, 195, 196, 212, 216, 234, 250, 258, 277, 299, 304, 320, 320, 343, 345, 376, 382, 388, 403, 418, 455, 485, 517, 534, 556, 576, 599, 609, 646, 660, 746, 967, 991, 1015, 1031, 1033, 1050, 1056, 1213], "q = (0, 0, 1/2)": [86, 86, 111, 122, 126, 145, 153, 166, 176, 189, 210, 228, 244, 285, 286, 291, 320, 323, 340, 353, 354, 370, 378, 396, 413, 415, 457, 492, 494, 535, 556, 578, 605, 620, 651, 731, 745, 981, 986, 1026, 1028, 1050, 1059, 1097, 1101], "q = (1/2, 1/2, 1/2)": [93, 118, 138, 161, 171, 175, 184, 187, 212, 215, 226, 230, 257, 259, 262, 298, 304, 312, 331, 336, 343, 365, 379, 380, 404, 404, 430, 508, 512, 550, 556, 585, 603, 608, 633, 638, 743, 966, 991, 1015, 1040, 1046, 1059, 1070, 1168], "q = (0, 1/2, 0)": [97, 103, 129, 131, 134, 152, 159, 188, 206, 209, 226, 242, 247, 268, 270, 283, 301, 316, 341, 351, 360, 364, 370, 379, 397, 428, 450, 489, 503, 540, 554, 572, 608, 630, 652, 724, 728, 961, 997, 1009, 1027, 1038, 1053, 1064, 1176], "q = (1/2, 1/2, 0)": [112, 130, 131, 148, 159, 165, 185, 203, 208, 220, 224, 244, 247, 271, 277, 294, 296, 320, 328, 335, 345, 353, 366, 397, 397, 407, 430, 512, 513, 531, 561, 583, 607, 621, 644, 704, 724, 972, 991, 1024, 1028, 1043, 1053, 1077, 1154]}, "dispersion_cm-1": {"(ζ, 0, 0)": {"ζ = 0": [0, 0, 0, 112, 117, 135, 159, 165, 171, 187, 222, 237, 259, 263, 291, 309, 315, 316, 326, 340, 368, 376, 380, 394, 409, 445, 457, 486, 509, 546, 549, 588, 595, 607, 633, 642, 743, 971, 989, 1022, 1033, 1053, 1060, 1100, 1148], "ζ = 1/4*": [59, 65, 92, 114, 131, 134, 160, 165, 183, 210, 217, 238, 253, 267, 280, 304, 309, 314, 332, 347, 360, 366, 378, 394, 407, 426, 461, 492, 510, 539, 558, 573, 603, 619, 626, 642, 746, 971, 993, 1014, 1033, 1057, 1059, 1088, 1152], "ζ = 1/2": [61, 65, 111, 114, 119, 159, 160, 163, 197, 231, 239, 239, 262, 264, 290, 292, 303, 307, 328, 344, 350, 362, 382, 388, 405, 408, 469, 497, 515, 543, 554, 571, 598, 619, 632, 640, 748, 971, 995, 1009, 1031, 1057, 1060, 1077, 1156]}, "(0, ζ, 0)": {"ζ = 0": [0, 0, 0, 117, 132, 135, 159, 166, 171, 188, 222, 257, 263, 273, 291, 309, 316, 317, 326, 340, 355, 376, 380, 394, 414, 432, 459, 486, 504, 546, 549, 588, 595, 633, 634, 671, 743, 967, 989, 1008, 1032, 1033, 1060, 1100, 1153], "ζ = 1/4*": [62, 81, 113, 127, 134, 140, 154, 170, 195, 205, 216, 229, 260, 269, 286, 293, 303, 332, 333, 341, 351, 367, 383, 391, 411, 424, 457, 488, 502, 542, 552, 578, 600, 626, 650, 685, 747, 964, 994, 1008, 1033, 1035, 1048, 1084, 1168], "ζ = 1/2": [97, 103, 129, 131, 134, 152, 159, 188, 206, 209, 226, 242, 247, 268, 270, 283, 301, 316, 341, 351, 360, 364, 370, 379, 397, 428, 450, 489, 503, 540, 554, 572, 608, 630, 652, 724, 728, 961, 997, 1009, 1027, 1038, 1053, 1064, 1176]}, "(0, 0, ζ)": {"ζ = 0": [0, 0, 0, 112, 117, 135, 159, 166, 171, 187, 228, 246, 259, 263, 304, 309, 315, 326, 331, 340, 357, 377, 378, 380, 394, 434, 454, 486, 501, 546, 549, 589, 595, 633, 640, 724, 743, 977, 989, 1020, 1033, 1046, 1060, 1093, 1100], "ζ = 1/4*": [54, 60, 89, 116, 129, 131, 154, 164, 174, 189, 223, 236, 251, 272, 294, 300, 316, 326, 337, 352, 360, 363, 377, 392, 400, 430, 454, 487, 499, 539, 553, 582, 602, 624, 647, 727, 744, 978, 988, 1023, 1030, 1048, 1060, 1095, 1101], "ζ = 1/2": [86, 86, 111, 122, 126, 145, 153, 166, 176, 189, 210, 228, 244, 285, 286, 291, 320, 323, 340, 353, 354, 370, 378, 396, 413, 415, 457, 492, 494, 535, 556, 578, 605, 620, 651, 731, 745, 981, 986, 1026, 1028, 1050, 1059, 1097, 1101]}}, "density_of_states": {"bin_width_cm-1": 100, "percent_of_modes": [3, 17, 16, 18, 8, 10, 8, 3, 0, 4, 11, 2, 0]}, "mean_frequency_cm-1": 475, "mean_frequency_by_element_cm-1": {"Mg": 322, "Mo": 242, "P": 647, "O": 503}, "debye_temperature_of_the_mean_frequency_K": 912, "widest_gap_cm-1": 201, "branch_groups": [{"branches": 37, "range_cm-1": [0, 760], "kinetic_energy_percent": {"O": 66, "Mo": 16, "P": 10}}, {"branches": 8, "range_cm-1": [961, 1213], "kinetic_energy_percent": {"O": 71, "P": 28}}], "zero_point_energy_meV_per_atom": 88.4, "vibrational_free_energy_meV_per_atom": {"50 K": 88, "100 K": 87, "200 K": 81, "298 K": 68, "600 K": -3, "1000 K": -150}, "vibrational_entropy_J_per_K_mol_atoms": {"50 K": 0.7, "100 K": 3.2, "200 K": 9.7, "298 K": 15.5, "600 K": 29.1, "1000 K": 40.8}, "isochoric_heat_capacity_J_per_K_mol_atoms": {"50 K": 1.8, "100 K": 6.0, "200 K": 12.7, "298 K": 16.6, "600 K": 21.8, "1000 K": 23.7}, "isochoric_specific_heat_at_298_K_J_per_g_K": 0.568, "mean_on_site_force_constant_N_per_m": {"Mg": 172, "Mo": 454, "P": 988, "O": 327}, "rms_displacement_along_one_axis_at_298_K_Å": {"Mg": 0.078, "Mo": 0.061, "P": 0.062, "O": 0.087}, "rms_displacement_along_one_axis_at_0_K_Å": {"Mg": 0.051, "Mo": 0.032, "P": 0.038, "O": 0.057}, "rms_displacement_by_axis_at_298_K_Å": {"Mg": {"a": 0.081, "b": 0.062, "c": 0.082}, "Mo": {"a": 0.066, "b": 0.058, "c": 0.056}, "P": {"a": 0.058, "b": 0.062, "c": 0.062}, "O": {"a": 0.086, "b": 0.084, "c": 0.086}}}, "ground_state": {"method": "r²SCAN+U", "program": "dft", "energy_above_hull_meV_per_atom": 36, "magnetic_order": "antiferromagnetic"}, "notes_on_the_results": {"notes": ["The zone's boundary is listed only where a wave doubles the cell. The softest mode there has 57% of its kinetic energy on Mo and 32% on O. Mo moves furthest.", "The forces are those of its calculated antiferromagnetic order at 0 K.", "The remaining notes are on the crystal's structure and ground state.", "The crystal's relaxation moved far from the starting structure."]}, "run_times": {"this_property": ["r²SCAN+U single point, 227 runs (spin-polarised): from 27 s (30 atoms, 96 k-points) to 3.5 min (60 atoms, 48 k-points) on 16 vCPUs, summing to 5.5 h.", "PBEsol+U single point, 3 runs (30 atoms, spin-polarised): from 13 s (36 k-points) to 60 s (120 k-points) on 16 vCPUs (Intel Xeon), summing to 87 s.", "PBEsol+U search for the lowest filling of the orbitals (30 atoms, 8 k-points, spin-polarised, light settings): 1.9 min on 4 vCPUs (Intel Xeon).", "PBEsol+U relaxation (30 atoms, 36 k-points, spin-polarised, 8 steps): 68 s on 16 vCPUs (Intel Xeon).", "PBEsol+U single point with band energies, 3 runs (30 atoms, 120 k-points, spin-polarised): from 37 s (bands at 15 k-points) to 72 s (bands at 125 k-points) on 16 vCPUs (Intel Xeon), summing to 2.5 min.", "PBEsol+U DFPT permittivity and Born charges with their ground state (30 atoms, 48 k-points, further k-points of its own for the field's response, spin-polarised): 2.4 min on 16 vCPUs (Intel Xeon).", "phonopy, phonon spectrum and thermal properties from given force constants (15 atoms): 7 s on 4 vCPUs (AMD EPYC).", "phonopy, phonon density of states from given force constants (15 atoms): 3 s on 4 vCPUs (AMD EPYC).", "phonopy, phonon dispersion from given force constants (15 atoms): 1 s on 4 vCPUs (AMD EPYC).", "Together these used 89 vCPU-hours."]}}